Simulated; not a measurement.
{"formula": "SrMnFeC2", "space_group": "I-4m2", "property": "orbital make-up of the electronic states", "method": {"name": "r²SCAN, with Löwdin's projections of the states", "program": "our DFT code", "known_error": "In our tests on 61 crystals, our DFT code and VASP agreed within 0.05 eV on a centre and 1 point on a share nine times in ten, but another choice of orbitals often changes a share by 10 to 60% of itself, and typically moves a centre by 0.1 eV, or by 0.3 for an early metal's d and 0.7 for a metal's p."}, "notes": ["Our DFT code projects the states on free atoms' orbitals, made orthogonal by Löwdin's method, and our own script averages over energy, so counts and shares are approximate.", "A shell's centre is the mean energy of the middle 80% of its filled states, over all its element's atoms, and its marks are the means around their 10% and 90% points. Its count includes its share of the bonds, so a formally empty shell has one too.", "Energies are from the Fermi level, and states are counted down to −12 eV, or −17 for C 2p. A shell may have gaps between its marks, so its centre is a mean and needn't be a level. Weight in a distant band can pull a mark far out, and the centre too.", "Densities of states are of both spins, and are converged to about 5%, except beside narrow peaks and in dips. Those at the Fermi level are averaged over about 0.1 eV, so beside a steep edge they take in its tail.", "The rest of the states lies in shells that aren't named, such as most elements' outer s, or in no orbital, as between the atoms. Most metals' empty p shells aren't projected on, so their neighbours' counts and shares take in part of that weight.", "The empty d shell of Sr is projected on for the shares, and not for the counts.", "The d shell of Sr is wide enough to take in part of the neighbours' states, so its weight at the Fermi level can be too high.", "The remaining notes are on the crystal's structure and ground state.", "r²SCAN puts the magnetic metals Cr, Fe and Co too low in energy beside many of their compounds, so one that has been made can seem unstable, most of all where that element is among its competing phases.", "r²SCAN can give a metal moments that are too large, or that the real one lacks, and can choose the wrong order."], "structure": {"cell": {"a": 3.589, "c": 10.497}, "sites": [["Sr", "2a", 0, 0, 0], ["Mn", "2c", 0, 0.5, 0.25], ["Fe", "2d", 0, 0.5, 0.75], ["C", "4e", 0, 0, 0.3242]], "relaxed_in": "r²SCAN", "starting_structure": "a calculated one from the Alexandria database"}, "values": {"filled_shells": {"Mn 3d": {"electrons_per_atom": 5.7, "centre_eV": -3.2, "lower_mark_eV": -6.0, "upper_mark_eV": -1.0}, "Fe 3d": {"electrons_per_atom": 6.8, "centre_eV": -2.66, "lower_mark_eV": -5.3, "upper_mark_eV": -0.6}, "C 2p": {"electrons_per_atom": 3.6, "centre_eV": -4.26, "lower_mark_eV": -5.9, "upper_mark_eV": -2.0}}, "states_at_the_fermi_level_per_eV_per_atom": 0.21, "mean_states_per_eV_per_atom_in_ranges_from_the_fermi_level": {"−1.5 to 0 eV": 0.54, "−0.3 to 0 eV": 0.25, "0 to 0.3 eV": 0.42, "0 to 1.5 eV": 0.54}, "shares_at_the_fermi_level_percent": {"Fe 3d": 44, "Mn 3d": 26, "C 2p": 16, "Sr 4d": 12, "the rest": 4}, "states_at_the_fermi_level_per_eV_per_atom_of_its_element": {"Sr 4d": 0.12, "Mn 3d": 0.27, "Fe 3d": 0.46, "C 2p": 0.082}}, "ground_state": {"method": "r²SCAN", "program": "our DFT code", "energy_above_hull_meV_per_atom": 105, "magnetic_order": "ferrimagnetic"}, "notes_on_the_results": {"notes": ["Within 1.5 eV of the Fermi level the density of states, per eV and atom and averaged over about 0.1 eV, is highest (0.87) at +0.35 eV. It stays above half of that from +0.18 to +0.53 eV. Within 1.5 eV of the Fermi level it is lowest (0.20) at −0.05 eV."]}, "run_times": {"this_property": ["Our DFT code, r²SCAN single point with density of states, 2 runs (5 atoms, 11×11×11 k-mesh, 19×19×19 k-mesh for the density of states, spin-polarised): 38 to 42 s each on 16 vCPUs (AMD EPYC).", "Of these, the runs added for the analysis of the shells (methods run: r²SCAN) used 10 vCPU-minutes.", "Of these, the runs added for the analysis of the Fermi level (methods run: r²SCAN) used 11 vCPU-minutes.", "A calculation may also rest on runs that weren't added for it."]}}